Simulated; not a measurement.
{"formula": "AgZn2AlTe4", "space_group": "I-42m", "property": "point defect", "of": {"defect": "Mg on Al's site"}, "method": {"name": "r²SCAN+rVV10 supercell at one k-point, searched from several starting structures in PBEsol, corrected for its size, and set against HSE06's band edges", "program": "VASP 6.6.1, with our DFT code for the band edges and the permittivity, and pydefect 0.10.1 for the correction", "known_error": "Twenty-four acceptors' levels were 0.26 eV from measured ones on average, and mostly too deep; formation energies were 0.5 eV off for Schottky and Frenkel pairs, nearly all in halides, and a like calculation of neutral oxygen vacancies was 0.8 eV off."}, "notes": ["Charges from +1 to −1 were calculated, in a supercell of 48 atoms whose images lie 11.5 Å apart. There, at one mean-value k-point, away from Γ, VASP relaxed six defect structures with PBEsol, and then, with r²SCAN+rVV10, the best at each charge that the defect held. A relaxation stops, often at its first step in the second functional, once it is predicted to gain under 4 meV more in the first or 8 meV in the second, and that gain is counted. One that runs out of steps may have up to 50 meV left. The size correction (after Kumagai and Oba) uses a static permittivity of 10.0 to 10.1 by axis.", "Only the nearest neighbours are listed, so longer bonds may be left out.", "The remaining notes are on the crystal's structure and ground state.", "r²SCAN+rVV10 puts Cu's and Ag's filled d levels too high, so such a compound's gap is typically 0.6 to 1.1 eV too narrow, and can close.", "With spin–orbit coupling a gap in r²SCAN+rVV10 is usually too narrow, so it needn't be nearer the real one than the gap without."], "structure": {"cell": {"a": 6.202, "c": 12.129}, "sites": [["Ag", "2a", 0, 0, 0], ["Zn", "4d", 0, 0.5, 0.25], ["Al", "2b", 0, 0, 0.5], ["Te", "8i", 0.2406, 0.2406, 0.3719]], "relaxed_in": "r²SCAN+rVV10", "starting_structure": "a calculated one, made by putting other elements into a structure from the Materials Project or the Crystallography Open Database and relaxing it with the learned potential PET-OMat"}, "values": {"host_band_gap_eV": 2.08, "stable_charges": [0, -1], "transition_levels": [{"charges": "0/-1", "above_valence_band_eV": 0.05, "below_conduction_band_eV": 2.03, "kind": "shallow acceptor"}], "formation_energy_with_fermi_level_at_valence_band_top_eV": {"0": 1.09, "-1": 1.15}, "formation_energy_with_fermi_level_in_mid_gap_eV": 0.11, "growth_for_these_energies": {"favours_the_defect": "most", "chemical_potentials_from_elements_at_0_K_eV": {"Mg": -1.97, "Al": -1.34}, "in_equilibrium_with": ["the phases into which the crystal would decompose, in its place", "solid ZnTe from the Materials Project", "solid Ag₂Te from the Materials Project", "solid MgTe from the Materials Project", "solid MgTe₂ from the Materials Project"]}}, "ground_state": {"method": "r²SCAN+rVV10", "program": "our DFT code", "energy_above_hull_meV_per_atom": 5, "magnetic_order": "none"}, "notes_on_the_results": {"notes": ["Aligned by the mean electrostatic potential, HSE06's valence-band top lies 0.29 eV below r²SCAN+rVV10's, and its conduction-band bottom 0.18 eV above r²SCAN+rVV10's, whose gap is 1.61 eV with the supercell's settings. These values leave out spin–orbit coupling, which narrows the ground state's gap by 0.22 eV. Unless it is said below, a deep level stays put while those edges move, so its depth changes by that edge's shift.", "The level (0/−1) is shallow: no deeper state of its hole was found by a search that began in PBEsol, and a hydrogen-like model with a calculated band mass of 0.39 free-electron masses binds it by roughly 0.052 eV.", "At a charge of −1, it has 4 Te at 2.72 Å, where Al had 4 Te at 2.62 Å.", "These energies put the crystal 5 meV per atom above its competing phases of other formulas, which is within the functional's error, so it is taken as level with them, which narrows the chemical potentials' range or fixes them.", "With the Fermi level less than 0.93 eV below the conduction-band bottom its energy is below zero, so it would form until it had pushed the Fermi level back."]}, "run_times": {"this_property": ["Our DFT code, r²SCAN single point, 2 runs (8 atoms): 8 s (36 k-points) and 14 s (200 k-points) on 4 vCPUs (Intel Xeon 6975P-C).", "Our DFT code, r²SCAN single point with band energies, 3 runs (8 atoms): from 8 s (36 k-points, bands at 13 k-points) to 22 s (36 k-points, bands at 49 k-points) on 4 vCPUs, summing to 38 s.", "Our DFT code, HSE06 single point with band energies (8 atoms, 75 k-points, bands at 2 k-points): 61 s on 16 vCPUs (Intel Xeon).", "Our DFT code, r²SCAN DFPT Γ-point phonons, permittivity and Born charges with their ground state (8 atoms, 75 k-points, 7×7×7 k-mesh for the density and further k-points of its own for the field's response): 3.4 min on 4 vCPUs (Intel Xeon 6975P-C).", "pydefect, finite-size charge corrections, 6 runs: 2 to 3 s each on 4 vCPUs, summing to 13 s.", "Its runs, timed or not, include those on the perfect crystal, and any on an element, but not those behind its hull of competing phases."]}}